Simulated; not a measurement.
{"step": "Mo(acac)* → Mo* + acac*", "abbreviations": {"acac": "acetylacetonate, C5H7O2"}, "face": "Mo(111)", "about": "Part of a network of reactions for the thermal atomic layer deposition of Mo on itself. The slab was cut from the crystal at rev-vdW-DF2's lattice (a = 3.149 Å), and is 9.7 Å thick, with its lowest 50% of atoms held. In rev-vdW-DF2 its surface energy is 8% above that of the lowest face that was tried, (110). In rev-vdW-DF2's tests of this slab with Cl, CO and an adatom, a finer k-mesh than the energies' moved an energy of adsorption by up to 0.03 eV (1.5%), a wider cell (where the site was the same) by 0.010 eV (0.6%), and more held layers by 0.06 eV (3.7%), where the percentages are of those energies' mean size.", "method": "Plane-wave PAW DFT in our DFT code. rev-vdW-DF2 made the structures and vibrations, from starts that learned potentials proposed, and r²SCAN+rVV10, optB88-vdW and RPBE are single points on those structures. optB88-vdW is close kin to rev-vdW-DF2, so their agreement shows little, and RPBE has no dispersion, so it binds large fragments too weakly. A star marks what is adsorbed. Each fragment is alone in its cell on a clean face, where a film that grows is crowded and rough. Energies are electronic, with no zero-point energy unless they say so. The slab is Mo84, with its lowest 42 atoms held, in a cell of 1.20 nm² by 27.5 Å, with a dipole correction. Its k-mesh is 2×2 shifted for structures and 3×3 shifted for energies, which are extrapolated from a Gaussian smearing of 0.2 eV. Each energy had a search for lower electronic states. rev-vdW-DF2's also tested for a magnet, and the other methods have spin only where it found one. Wavenumbers are with the slab held still, so by the reduced mass the stretch of a bond to one of its atoms is too low, by up to about half where that atom is much the lighter. Reactants and products are each at their lowest found, and apart, from runs that aren't among those timed here. Atoms count as bonded within 1.22 times the sum of their covalent radii plus 0.1 Å, and hollows of different stacking aren't told apart.", "search": "The learned potential PET-MAD began 64 scans, and refined the lowest. Another learned potential climbed from 32 copies of the lowest tops. DFT tried 2 of the lowest paths, and a lower one may exist. Moves between sites and conformers are taken to be faster than the step. One calculator jumped between all these structures, which is the likely cause of any warning on its trajectory's energy.", "known_errors": ["Against 15 barriers of small molecules on Ru, Rh, Ir and NiAl, derived from measurements (three are those of functionals that match molecular beams, one of them RPBE), the mean absolute error was 0.41 eV (46% of the mean size) in rev-vdW-DF2, 0.50 (55%) in r²SCAN+rVV10, 0.35 (39%) in optB88-vdW and 0.16 (18%) in RPBE. On average rev-vdW-DF2 put the 7 from the gas 0.56 eV (77%) too low, the 5 splittings on the surface 0.29 eV (31%) too low and the 3 recombinations 0.28 eV (22%) too high. In rev-vdW-DF2, 29 differences between them of over 0.2 eV (0.87 on average) were 58% off, and 86% had the right sign. So rev-vdW-DF2 missed our pass mark (0.2 eV and 25%, with differences under 50% off and 85% right in sign). RPBE met it. Trends between faces are barely tested. No measured case had a halogen, a precursor or a large ligand, or was on Mo or a silicide.", "In all 26 whole reactions that were checked against tabulated enthalpies (of metal halides, carbonyls and RuO₄), all four methods put the way from the gaseous precursor to the film too far uphill, by a mean 1.6 to 1.9 eV a molecule (47% to 57% of the mean size). Their spread doesn't show this error, and how it's shared among the steps is unknown.", "A random 162 steps were searched again on PET-MAD alone, about three times as hard and from another seed. In rev-vdW-DF2 its top was over 0.1 eV lower (about 14% of a typical barrier) in 24, and that much higher in 11. Only 10 of the lower ones were converged saddles that lead to the products, and those were at most 0.5 eV lower.", "As a test of the program alone, VASP made r²SCAN+rVV10 single points on the same structures for 1099 steps of smaller fragments without spin. Its barriers differed from our DFT code's by a mean 0.004 eV (0.6% of their mean size), and by at most 0.03."], "outcome": "The top is a saddle that was converged on DFT's forces, with a negative curvature along its mode. DFT relaxations from its two sides gave the structures before and after it. Those could stop at 0.05 eV/Å, so either may be a shelf and no true minimum. The saddle's mode hardly changes the reacting Mo–C distance, so it's mainly another motion, such as a turn, a slide or an approach to the slab.", "top_above_the_reactants_eV": {"rev-vdW-DF2": 0.95, "r²SCAN+rVV10": 0.96, "optB88-vdW": 0.89, "RPBE": 0.9, "range": "0.07 eV, 8% of their mean size (0.07 eV without RPBE)"}, "reaction_energy_eV": {"rev-vdW-DF2": -0.07, "r²SCAN+rVV10": -0.05, "optB88-vdW": -0.13, "RPBE": -0.11, "range": "0.08 eV, of values near zero (0.08 eV without RPBE)", "signs": "agree"}, "rates": {"about": "By transition-state theory, at kT/h over the highest in free energy of the top and the two sides, with no tunnelling, diffusion or count of equivalent paths. Where two fragments meet, a constant is per site, and is to be multiplied by both coverages. The adsorbate's atoms vibrate harmonically on a rigid slab, with imaginary modes and those under 50 cm⁻¹ raised to that, which understates the entropy of what is loosely bound.", "°C": [200, 300, 400], "forward": {"rev-vdW-DF2_zero_point_change_to_the_top_eV": -0.05, "rev-vdW-DF2_prefactor_over_the_top_at_300_°C_per_s": "1.0e+13", "log10_rate_constant_per_s": {"rev-vdW-DF2": [3.4, 5.1, 6.3], "r²SCAN+rVV10": [3.3, 5.1, 6.3], "optB88-vdW": [4.0, 5.6, 6.8], "RPBE": [3.9, 5.5, 6.7], "range": [0.7, 0.5, 0.5], "range_without_RPBE": [0.7, 0.5, 0.5]}}, "backward": {"rev-vdW-DF2_zero_point_change_to_the_top_eV": -0.06, "rev-vdW-DF2_prefactor_over_the_top_at_300_°C_per_s": "6.2e+12", "log10_rate_constant_per_s": {"rev-vdW-DF2": [2.4, 4.2, 5.5], "r²SCAN+rVV10": [2.6, 4.4, 5.7], "optB88-vdW": [2.5, 4.3, 5.6], "RPBE": [2.5, 4.3, 5.6], "range": [0.2, 0.2, 0.2], "range_without_RPBE": [0.2, 0.2, 0.2]}}}, "in_rev-vdW-DF2": {"apart": {"Mo(acac)*": "Mo to 7 Mo; C to 1 Mo (×2); O to 1 Mo (×2); C to 2 Mo", "Mo*": "Mo to 7 Mo", "acac*": "C to 2 Mo (×2); O to 2 Mo (×2); C to 1 Mo"}, "along_the_path": {"before": {"eV_against_the_top_on_the_structures_mesh": -0.19, "parting_Mo1–C8_Å": 2.42, "bonded": "Mo to 7 Mo; O to 2 Mo (×2); C to 1 Mo (×2)"}, "top": {"eV_against_the_top_on_the_structures_mesh": 0.0, "parting_Mo1–C8_Å": 2.94, "bonded": "Mo to 7 Mo; O to 1 Mo; C to 1 Mo (×2); H to 1 Mo; O to 2 Mo"}, "after": {"eV_against_the_top_on_the_structures_mesh": -0.06, "parting_Mo1–C8_Å": 3.23, "bonded": "Mo to 7 Mo; O to 1 Mo; C to 1 Mo (×3); H to 1 Mo; O to 2 Mo"}}, "at_the_top": {"bonds_to_the_slab_Å": {"Mo1–Mo(s)": [2.43, 2.59, 2.69, 2.7, 3.01, 3.03, 3.08], "O7–Mo(s)": [2.09], "C8–Mo(s)": [2.46], "C10–Mo(s)": [2.23], "H12–Mo(s)": [2.16], "O15–Mo(s)": [2.11, 2.33]}, "own_bonds_Å": {"C2–C6": 1.5, "C6–O7": 1.31, "C6–C8": 1.42, "C8–C10": 1.47, "C10–C11": 1.49, "C11–H12": 1.14, "C10–O15": 1.38}, "bader_charge_e": -1.45, "bader_charges_e": {"Mo1": -0.08, "C2": 0.01, "C6": 0.64, "O7": -1.2, "C8": -0.18, "C10": 0.39, "C11": -0.06, "O15": -1.08}, "work_function_eV": {"clean": 4.27, "with_it": 3.65}, "d_band_centre_of_the_bonded_atoms_when_clean_eV": -0.16, "largest_move_of_a_slab_atom_Å": 0.16, "wavenumbers_cm-1": "17i 90 102 115 122 127 152 171 202 206 228 247 301 344 376 402 423 496 510 572 725 811 901 919 960 978 984 1116 1190 1221 1273 1294 1343 1368 1374 1402 1431 1444 2376 2864 2910 2953 2977 2996 3014", "structure_Å": "Mo1 0.00 0.00 0.86; C2 2.16 1.28 3.39; H3 1.42 0.62 3.87; H4 2.93 0.67 2.89; H5 2.67 1.85 4.19; C6 1.52 2.23 2.43; O7 2.34 2.88 1.64; C8 0.12 2.49 2.42; H9 -0.50 1.96 3.15; C10 -0.36 3.74 1.83; C11 0.30 5.04 2.12; H12 1.06 5.35 1.32; H13 0.92 5.01 3.03; H14 -0.48 5.82 2.28; O15 -1.69 3.78 1.46; Mo(s) 0.01 -0.04 -1.56; Mo(s) 0.86 -2.52 -0.68; Mo(s) 1.74 1.91 -0.67; Mo(s) -2.57 0.41 -0.69; Mo(s) -1.64 -1.97 0.06; Mo(s) 2.51 -0.58 0.05; Mo(s) -0.84 2.35 0.16; Mo(s) 3.37 3.83 0.08; Mo(s) 0.07 6.79 0.04; Mo(s) -1.68 4.81 -0.63"}}, "run_times": ["a search for a fragment's poses with the learned potential PET-MAD (99 atoms): 2,124 s on 16 vCPUs (Intel Xeon).", "a search for a step's saddles with the learned potential PET-MAD (99 atoms): 3,769 s on 16 vCPUs (Intel Xeon).", "rev-vdW-DF2 search for a saddle and its ends in our DFT code, with the learned potential PET-MAD choosing the steps, 2 runs (99 atoms): 1,147 to 3,141 s each on 16 vCPUs (AMD EPYC, Intel Xeon).", "rev-vdW-DF2 relaxation of a slab in our DFT code (84 atoms): 71 s on 16 vCPUs (Intel Xeon).", "rev-vdW-DF2 single point on a slab in our DFT code, with a search for lower electronic states, 3 runs (84 to 99 atoms): 73 to 595 s each on 16 vCPUs (AMD EPYC, Intel Xeon).", "r²SCAN+rVV10 single point on a slab in our DFT code, with a search for lower electronic states, 2 runs (84 to 99 atoms): 220 to 754 s each on 16 vCPUs (AMD EPYC, Intel Xeon).", "optB88-vdW single point on a slab in our DFT code, with a search for lower electronic states, 2 runs (84 to 99 atoms): 70 to 108 s each on 16 vCPUs (AMD EPYC).", "RPBE single point on a slab in our DFT code, with a search for lower electronic states, 2 runs (84 to 99 atoms): 80 to 259 s each on 16 vCPUs (AMD EPYC, Intel Xeon).", "searches for saddles and their ends with a learned potential, and not DFT (99 atoms): 37 s on one shared H100.", "rev-vdW-DF2 force constants of an adsorbate by finite differences in our DFT code, 3 runs (99 atoms): 678 to 1,255 s each on 16 vCPUs (AMD EPYC, Intel Xeon)."]}